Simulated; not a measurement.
{"formula": "UBrF2", "space_group": "Cmcm", "property": "orbital make-up of the electronic states", "method": {"name": "r²SCAN+U (U = 1 eV on uranium), with Löwdin's projections of the states", "program": "dft", "known_error": "We haven't tested it with a U on an f shell, and without a U another choice of orbitals often changes a share by 10 to 60% of itself, and typically moves a centre by 0.1 eV, or by 0.3 for an early metal's d and 0.7 for a metal's p."}, "notes": ["The DFT code projects the states on free atoms' orbitals, made orthogonal by Löwdin's method, and our own script averages over energy, so counts and shares are approximate.", "A shell's centre is the mean energy of the middle 80% of its filled states, over all its element's atoms, and its marks are the means around their 10% and 90% points. Its count includes its share of the bonds, so a formally empty shell has one too.", "What a shell has below the lowest energy that is counted, as in the 2s bands of N, O and F, is left out, so its count can be short.", "Energies are from the valence-band top, and states are counted down to −12 eV. A shell may have gaps between its marks, so its centre is a mean and needn't be a level. Weight in a distant band can pull a mark far out, and the centre too.", "The U lowers the filled states of the shell that it acts on and raises the empty ones, so these figures depend on its size.", "In reality the 5f states of U are much changed by spin–orbit coupling and by correlation, which are left out, so their figures are only a rough guide.", "The shares of the highest filled and the lowest empty state are means over any states that are degenerate with them. Those within 0.3 eV can differ, since a flatter band nearby can outweigh that state.", "The rest of the states lies in shells that aren't named, such as most elements' outer s, or in no orbital, as between the atoms. Most metals' empty p shells aren't projected on, so their neighbours' counts and shares take in part of that weight.", "The d shell of U is wide enough to take in part of the neighbours' states, so its weight in the filled states can be too high.", "These states are calculated without spin–orbit coupling, which would split Br 4p.", "The remaining notes are on the crystal's structure and ground state.", "The ground state's moments on uranium are the spins alone, without the orbital moments that spin–orbit coupling brings. The real moments on uranium, and their order, may be quite different, or they may vanish.", "In our tests on UO₂, CeO₂ and CeF₃, the gap in r²SCAN+U was about 1 to 3 eV too narrow (against the measured gaps in Chen and Kaltsoyannis, J. Phys. Chem. C 126, 11426, 2022; Lukens et al., Chemical Science, 2023; and Itoh et al., Journal of Luminescence, 2009).", "With spin–orbit coupling a gap in r²SCAN+U is usually too narrow, so it needn't be nearer the real one than the gap without.", "r²SCAN+U can choose the wrong magnetic order, or give one to a crystal that really has none."], "caution": "The crystal's structure or ground state is in some doubt; see the notes after the results.", "values": {"filled_shells": {"U 6d": {"electrons_per_atom": 1.0, "centre_eV": -6.24, "lower_mark_eV": -7.8, "upper_mark_eV": -3.6}, "U 5f": {"electrons_per_atom": 3.2, "centre_eV": -0.15, "lower_mark_eV": -2.5, "upper_mark_eV": 0.0}, "Br 4p": {"electrons_per_atom": 5.3, "centre_eV": -3.75, "lower_mark_eV": -4.8, "upper_mark_eV": -2.9}, "F 2p": {"electrons_per_atom": 5.5, "centre_eV": -6.62, "lower_mark_eV": -7.7, "upper_mark_eV": -5.7}}, "shares_within_0.3_eV_of_the_valence_band_top_percent": {"U 5f": 97, "F 2p": 2, "Br 4p": 1, "U 6d": 1}, "shares_within_0.3_eV_of_the_conduction_band_bottom_percent": {"U 5f": 91, "U 6d": 6, "F 2p": 1, "the rest": 2}, "shares_of_the_highest_filled_state_percent": {"U 5f": 93, "F 2p": 3, "Br 4p": 3}, "shares_of_the_lowest_empty_state_percent": {"U 5f": 90, "U 6d": 6, "F 2p": 2, "the rest": 2}, "other_spins_edge_below_the_valence_band_top_eV": 2.5, "other_spins_edge_above_the_conduction_band_bottom_eV": 0.78, "top_and_bottom_have_opposite_spins": false}, "structure": {"cell": {"a": 4.02, "b": 10.934, "c": 7.226}, "sites": [["U", "4c", 0, 0.2239, 0.25], ["Br", "4c", 0, 0.946, 0.25], ["F", "8f", 0, 0.3158, 0.5655]], "relaxed_in": "r²SCAN+U (U = 1 eV on uranium)", "starting_structure": "a calculated one from the Alexandria database"}, "ground_state": {"method": "r²SCAN+U", "program": "dft", "energy_above_hull_meV_per_atom": 12, "magnetic_order": "ferromagnetic", "kind_of_order_is_decided_in_this_method": false}, "notes_on_the_results": {"notes": ["The remaining notes are on the crystal's structure and ground state.", "The magnetic order is undecided, since the lowest states are too close to rank with confidence.", "The gap depends on the order: in r²SCAN+U and on the same k-points, another state, with opposed spins and no net moment, has a gap that is 0.09 eV wider.", "The electrons with a U may settle in several states, and this is the lowest that a search found in this cell."]}, "run_times": {"this_property": ["r²SCAN+U single point with density of states (8 atoms, 196 k-points, 1,800-point k-mesh for the density of states, spin-polarised): 62 s on 16 vCPUs (Intel Xeon)."]}}